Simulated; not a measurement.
{"formula": "Y4TiCo5", "space_group": "P4/mmm", "property": "Bader charges", "method": {"name": "r²SCAN, with Bader's analysis of the density", "program": "our DFT code", "known_error": "In our tests on over 100 crystals, our DFT code's and VASP's mean charges of an element differed by 0.01 e in the median, and by about 0.3 e at most, in perchlorates, where our DFT code's match a calculation with all the electrons."}, "notes": ["Sites are numbered by element in the order of the structure's list, and are given only where an element's atoms differ by 0.05 e or more.", "A Bader charge is not an oxidation state: in a salt it's usually smaller, and in an alloy it also counts how the atoms share the space.", "Our own script averages the atoms' charges, and gives any maximum of the density on a bond between two like atoms of a non-metal or metalloid to those atoms.", "Electrons between the atoms, as in an electride, count as an atom's unless the density has a maximum there.", "The remaining notes are on the crystal's structure and ground state.", "r²SCAN puts the magnetic metals Cr, Fe and Co too low in energy beside many of their compounds, so one that has been made can seem unstable, most of all where that element is among its competing phases.", "r²SCAN can give a metal moments that are too large, or that the real one lacks, and can choose the wrong order."], "structure": {"cell": {"a": 3.29, "c": 16.686}, "sites": [["Y", "2g", 0, 0, 0.1919], ["Y", "2g", 0, 0, 0.3971], ["Ti", "1a", 0, 0, 0], ["Co", "1d", 0.5, 0.5, 0.5], ["Co", "2h", 0.5, 0.5, 0.0798], ["Co", "2h", 0.5, 0.5, 0.2931]], "relaxed_in": "r²SCAN", "starting_structure": "a guess, made by putting other elements into a known structure and scaling its cell"}, "values": {"mean_charges_e": {"Y": 1.41, "Ti": 1.24, "Co": -1.38}, "charges_of_unlike_sites_e": {"Co1": -1.41, "Co2": -1.29, "Co3": -1.45}, "mean_basin_volumes_Å3": {"Y": 15.4, "Ti": 11.6, "Co": 21.5}}, "ground_state": {"method": "r²SCAN", "program": "our DFT code", "energy_above_hull_meV_per_atom": 71, "magnetic_order": "ferrimagnetic"}, "run_times": {"this_property": ["Our DFT code, r²SCAN single point with Bader charges (10 atoms, 484 k-points, spin-polarised): 2.5 min on 4 vCPUs (AMD EPYC)."]}}